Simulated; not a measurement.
{"formula": "LaZnIn5", "space_group": "P4/mmm", "property": "surface energy and work function", "of": {"face": "(0 0 1)", "termination": "half a plane of Zn, with 2 In at 1.51 Å beneath it as cut"}, "method": {"name": "r²SCAN on a slab", "program": "dft", "known_error": "In our r²SCAN tests, work functions were 0.2 eV too low on average and up to 0.7 (37 faces of 16 crystals), and five elements' mean surface energies within 21% of measurement; compounds' are untested."}, "notes": ["The surface stress is rough: in our test on one face of a metal, it went from 0.8 to 1.9 N/m with the mesh and the thickness.", "The cut leaves half of one plane on each side, and a face that ends in a whole plane can have very different values.", "The cut breaks 16.9 Zn–In (2.86 Å) and 8.5 In–In (3.02 Å) bonds per nm², for the two new faces together.", "The slab is bare and stoichiometric. A learned potential (PET-OMat) chose its cut and starting positions, from which r²SCAN relaxed it. A reconstruction may have been missed, and no other thickness was tried."], "values": {"surface_energy_J_per_m2": 0.72, "work_function_eV": 4.16, "tensile_surface_stress_averaged_over_directions_N_per_m": 0.9, "outer_atoms_move_out_from_slab_middle_A": {"Zn": -0.59}}, "structure": {"cell": {"a": 4.865, "c": 7.593}, "sites": [["La", "1a", 0, 0, 0], ["Zn", "1b", 0, 0, 0.5], ["In", "1c", 0.5, 0.5, 0], ["In", "4i", 0, 0.5, 0.3011]], "relaxed_in": "r²SCAN", "starting_structure": "a calculated one from the Alexandria database", "slab": {"atoms": 28, "thickness_A": 15.2, "surface_cell": {"a": 6.88, "b": 6.88, "gamma": 90.0}}}, "ground_state": {"method": "r²SCAN", "program": "dft", "energy_above_hull_meV_per_atom": 37, "magnetic_order": "none"}, "notes_on_the_results": {"notes": ["Another cut of this face gives 0.73 J/m², as the mean of its two sides."]}, "run_times": {"this_property": ["The learned potential PET-OMat, first guess at the structure, which DFT may not use (7 atoms): 13 s on 4 vCPUs (AMD EPYC).", "The learned potential PET-OMat, screening and relaxations of candidate slabs, 3 runs (at most 112 atoms): from 34 s (1 face) to 4.5 min (13 faces) on 16 vCPUs (AMD EPYC), summing to 5.8 min.", "r²SCAN relaxation in a fixed cell, 5 runs (cell with vacuum): from 21 s (14 atoms, 64 k-points, 5 steps) to 2.5 min (35 atoms, 24 k-points, 6 steps) on 16 vCPUs, summing to 5.9 min.", "r²SCAN single point, 6 runs: from 9 s (14 atoms, 576 k-points) to 67 s (42 atoms, 48 k-points, cell with vacuum) on 16 vCPUs (AMD EPYC), summing to 3.0 min.", "r²SCAN single point, 4 runs: from 40 s (7 atoms, 1,296 k-points) to 2.6 min (7 atoms, 1,248 k-points) on 4 vCPUs (Intel Xeon), summing to 6.1 min.", "Together these used 4.3 vCPU-hours.", "These runs were for 5 cuts of its faces together."]}}